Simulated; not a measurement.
{"title": "AsH₂C(CH₃)₃(g) + Cl* → AsHC(CH₃)₃* + HCl(g), at a surface In atom on InP(001)-2×4 with mixed dimers", "sort": "exchange with a surface group", "process": "epitaxy on InP from the vapour, or its doping, pretreatment or contamination", "equation": "AsH₂C(CH₃)₃(g) + Cl* → AsHC(CH₃)₃* + HCl(g)", "surface": "InP(001)-2×4 with mixed dimers: one In–P dimer on a whole layer of paired In atoms. It is clean but for the reacting site. The site is the two atoms of one dimer (In and P), of which the first bears Cl and the second H. The step takes place at the first of those two atoms. In the equation, * marks a group on the surface.", "molecules": ["tert-butylarsine"], "series": [{"series": "exchange with a surface group, as the reaction changes (crystal: InP; face: (001)-2×4 with mixed dimers; cover of the other sites: none; other atom's group: H; at a surface In atom)", "what_changes": "the reaction", "here": "AsH₂C(CH₃)₃(g) + Cl* → AsHC(CH₃)₃* + HCl(g)"}, {"series": "exchange with a surface group, as the crystal changes (reaction: AsH₂C(CH₃)₃(g) + Cl* → AsHC(CH₃)₃* + HCl(g); face: (001)-2×4 with mixed dimers; cover of the other sites: none; other atom's group: H)", "what_changes": "the crystal", "here": "InP, at a surface In atom"}, {"series": "exchange with a surface group, as the face changes (reaction: AsH₂C(CH₃)₃(g) + Cl* → AsHC(CH₃)₃* + HCl(g); crystal: InP; cover of the other sites: none; other atom's group: H; at a surface In atom)", "what_changes": "the face", "here": "(001)-2×4 with mixed dimers"}], "method": {"slab": "The slab has 7 atomic layers, and was built at the bulk's r²SCAN+rVV10 lattice constants. Its lowest two layers are held, as is the underside's ending of H on three dangling bonds in four. The top's reconstruction and cover were chosen, and weren't tested against others. For this record DFT relaxed all but the 56 held atoms of the slab's 126 (In₅₀P₅₀H₂₅Cl), in a periodic cell of 16.65 by 16.65 Å at 90° (2.77 nm²) that is 27.5 Å high. Any DFT that went into making the slab beforehand, as for its lattice constants, was done in our DFT code, another plane-wave PAW code.", "dft": "Plane-wave PAW DFT in VASP 6.6.1, with a cutoff of 500 eV, the single k-point (0.25, 0.25), Gaussian smearing of 0.02 eV and a dipole correction. Each gas is one molecule in a box, at the same cutoff. The PAW datasets are VASP's As_d, C_GW_new, Cl_h, H_GW, In_d and P_h, whose projectors are applied in real space on slabs. Structures were converged on r²SCAN+rVV10's own forces, to 0.03 eV/Å unless a doubt says otherwise, by our optimiser, in which a learned potential only chooses the next point. Each energy is then a single point from a fresh start, with its total moment held at a whole number. Where a closed shell on a slab had orbitals that polarise easily, or a narrow gap, a start with opposed moments was tried too, and a triplet if that won, if the gap was narrow or, in r²SCAN+rVV10, if one atom had filled and empty levels close together. A molecule with a small gap was tried at other total moments. Other methods began from r²SCAN+rVV10's moments, and on a slab kept an open shell's total. The lowest state is given, and that search can miss a lower one. The values in HSE06-D3(BJ), rev-vdW-DF2 and RPBE are such single points on r²SCAN+rVV10's structures, and not those methods' own minima or saddles. RPBE has no dispersion term, so can put a state that dispersion binds, as it does a large adsorbed molecule, far too high. Short launches in RPBE start each run, seed its spins, and print the charges of r²SCAN+rVV10's orbitals, which they then hold still. Their energies and forces, of which VASP can warn, aren't used.", "search": "Paths were searched with the potential PET-MAD (PET-MAD-S 1.6, learned from r²SCAN without spin), with D3(BJ) added. From 1 choice of reacting atoms it relaxed 112 poses with the bonds half made, tried to climb from 16 of them to saddles, and drove the bonds from 10 other starts, and found 25 paths, repeats included. 4 of the lowest paths were then tried in DFT. The record gives one that runs downhill from the gas if there is one, and otherwise the lowest, preferring those without side reactions. Each saddle has a negative curvature in DFT, and was followed down on both sides. A lower path, or another reaction altogether, may exist. Any barrier between the gas and the path's start wasn't searched for in DFT.", "zero_point_terms": "They are harmonic, from the vibrations of 10 atoms at and around the reacting bonds, with all the others held. Each is for r²SCAN+rVV10's own states, and needn't suit a method whose value is between others. None is given for a value whose free molecule isn't wholly among those atoms. DFT's are from central differences of 0.03 Å, which soften the turning of an X–H, so that a free H₂'s or HF's reads up to about 200i cm⁻¹. "}, "known_errors": ["This sort of step hasn't been checked against measurements. Where 17 of our saddles' energies from the gas were set against experiments, mostly for small molecules on silicon and metals, r²SCAN+rVV10 was off by 0.38 eV on average (70% of their mean size), and too low in 16. On the same structures the error was 0.30 eV (55%) in rev-vdW-DF2, 0.28 eV (51%) in RPBE. These checks, and any counts of repeated searches, are from calculations in our DFT code, another code. On our DFT code's structures for 81 cases, VASP's barriers and energies differed from that code's by a mean 0.016 eV in r²SCAN+rVV10 (1.4% of their mean size), by 0.009 eV or less in HSE06-D3(BJ) and RPBE (under 1%), and by 0.031 eV in rev-vdW-DF2 (3%). In the 38 quickest of 64 cases that were repeated whole, r²SCAN+rVV10's values differed by a median 0.013 eV (1%). But three of those searches ended with another path or site, and had values up to fourfold, or 1.5 eV, apart.", "In 94 random steps of this kind, a second search with two to four times the tries found a path more than 0.1 eV lower, or one with no barrier, in 6, where barriers averaged 1.0 eV. Six slower ones hadn't ended, and neither search can find a mechanism that wasn't among its routes.", "In our DFT code, a finer k-mesh moved barriers and reaction energies by under 0.01 eV on average (under 1%), and by 0.17 eV at most.", "Energies are electronic ones, extrapolated to no smearing, with no zero-point, thermal or entropy terms and no spin–orbit coupling. They hold for this slab and coverage, and the slab's size wasn't varied for this case."], "doubts": ["Some of these results are doubtful; see the notes after them."], "reacting_bonds": {"site_and_mechanism": "the molecule's H atom bonds to the surface group's Cl atom, and the rest of the molecule stays on the surface", "bonds_to_form": ["H141–Cl126"], "bonds_to_break": ["As127–H141"], "pairs_that_the_search_drew_together": ["As127–In2"], "bonds_free_to_break_or_stay": ["In2–Cl126"]}, "outcome": "One saddle was found on the path. The path's largest rise is from the adsorbed complex to the products apart.", "values": [{"quantity": "barrier", "definition": "The energy of the saddle less that of the adsorbed complex. The path itself starts 1.32 eV above the latter, and no barrier between those two was calculated.", "eV": {"r²SCAN+rVV10": 1.8, "HSE06-D3(BJ)": 1.86, "rev-vdW-DF2": 1.54, "RPBE": 1.59}, "agreement": "The slab's 3 methods with dispersion span 0.32 eV, or 18% of r²SCAN+rVV10's value.", "zero_point_term_to_add_eV": {"r²SCAN+rVV10": -0.09}}, {"quantity": "saddle's energy from the gas", "definition": "The energy of the saddle less that of the reactants apart. It's negative where the saddle lies below the gas's level.", "eV": {"r²SCAN+rVV10": 0.86, "HSE06-D3(BJ)": 0.72, "rev-vdW-DF2": 0.75, "RPBE": 1.61}, "agreement": "The slab's 3 methods with dispersion agree on the sign, and span 0.14 eV, or 16% of r²SCAN+rVV10's value. RPBE, without dispersion, has the same sign as r²SCAN+rVV10."}, {"quantity": "reverse barrier", "definition": "The energy of the saddle less that of the path's end.", "eV": {"r²SCAN+rVV10": 0.08, "HSE06-D3(BJ)": 0.17, "rev-vdW-DF2": 0.05, "RPBE": 0.15}, "agreement": "The slab's 3 methods with dispersion span 0.12 eV.", "zero_point_term_to_add_eV": {"r²SCAN+rVV10": -0.05}}, {"quantity": "largest rise", "definition": "Each method's own largest rise from one state to a later one, between the reactants and the products, among the states that it calculated. In r²SCAN+rVV10 it's from the adsorbed complex to the products apart.", "eV": {"r²SCAN+rVV10": 1.95, "HSE06-D3(BJ)": 1.92, "rev-vdW-DF2": 1.68, "RPBE": 1.61}, "agreement": "The slab's 3 methods with dispersion span 0.27 eV, or 14% of r²SCAN+rVV10's value.", "zero_point_term_to_add_eV": {"r²SCAN+rVV10": -0.06}}, {"quantity": "adsorption energy", "definition": "The energy of the adsorbed complex less that of the reactants apart. It's negative where the gas binds, before it reacts. Only places near the reacting sites were searched.", "eV": {"r²SCAN+rVV10": -0.94, "HSE06-D3(BJ)": -1.14, "rev-vdW-DF2": -0.79, "RPBE": 0.02}, "agreement": "The slab's 3 methods with dispersion agree on the sign, and span 0.35 eV, or 37% of r²SCAN+rVV10's value."}, {"quantity": "reaction energy", "definition": "The energy of the products apart less that of the reactants apart. It's negative where the step releases energy. The surface after was relaxed from this path's end, and may not be in its lowest form.", "eV": {"r²SCAN+rVV10": 1.01, "HSE06-D3(BJ)": 0.78, "rev-vdW-DF2": 0.89, "RPBE": 1.42}, "agreement": "The slab's 3 methods with dispersion agree on the sign, and span 0.23 eV, or 23% of r²SCAN+rVV10's value. RPBE, without dispersion, has the same sign as r²SCAN+rVV10."}, {"quantity": "reaction energy to the lowest product found", "definition": "The same equation's energy, to the lowest product of a separate search over sites and conformers, which a learned potential proposed and DFT relaxed. No path to that product was calculated. This case's series take this value. In it In2 is bonded to As127, P3, In11 and In10; As127 is bonded to H142, C128 and In2.", "eV": {"r²SCAN+rVV10": 0.43, "HSE06-D3(BJ)": 0.31, "rev-vdW-DF2": 0.39, "RPBE": 0.72}, "agreement": "The slab's 3 methods with dispersion agree on the sign, and span 0.12 eV, or 28% of r²SCAN+rVV10's value. RPBE, without dispersion, has the same sign as r²SCAN+rVV10."}, {"quantity": "reaction energy before anything leaves", "definition": "The energy of the path's end less that of the reactants apart.", "eV": {"r²SCAN+rVV10": 0.78, "HSE06-D3(BJ)": 0.55, "rev-vdW-DF2": 0.71, "RPBE": 1.46}, "agreement": "The slab's 3 methods with dispersion agree on the sign, and span 0.23 eV, or 29% of r²SCAN+rVV10's value. RPBE, without dispersion, has the same sign as r²SCAN+rVV10."}, {"quantity": "desorption energy of what leaves", "definition": "The energy of the products apart less that of the path's end. It includes the surface's relaxation afterwards, and no barrier to it was searched for.", "eV": {"r²SCAN+rVV10": 0.23, "HSE06-D3(BJ)": 0.23, "rev-vdW-DF2": 0.18, "RPBE": -0.04}, "agreement": "The slab's 3 methods with dispersion agree on the sign, and span 0.05 eV, or 22% of r²SCAN+rVV10's value. RPBE, without dispersion, has the opposite sign to r²SCAN+rVV10.", "zero_point_term_to_add_eV": {"r²SCAN+rVV10": -0.02}}], "rate_constants": {"about": "log₁₀ of rates in s⁻¹ over one saddle at one site, by harmonic transition-state theory. Each takes its method's energies, and r²SCAN+rVV10's quantum vibrations of the atoms that the zero-point terms cover, with those under 50 cm⁻¹ raised to that. The spread is that of the methods with dispersion. It isn't the whole error, since tunnelling, other paths, anharmonic motion and the other atoms' entropy are left out. None is given where a barrier is too low for the theory, or from a molecule that the method binds by under 3kT. They haven't been checked against measurements, and aren't rates of growth or etching.", "tables": [{"of": "From the adsorbed complex over the saddle. The molecule can desorb instead, so this doesn't rank gases by how readily they react. The products lie above this saddle, so the whole step can be far slower.", "rates": [{"celsius": 400, "log10_per_second": {"r²SCAN+rVV10": -0.6, "HSE06-D3(BJ)": -1.1, "rev-vdW-DF2": 1.3, "RPBE": null}, "spread_in_decades": 2.4}, {"celsius": 550, "log10_per_second": {"r²SCAN+rVV10": 1.7, "HSE06-D3(BJ)": 1.4, "rev-vdW-DF2": 3.3, "RPBE": null}, "spread_in_decades": 1.9}, {"celsius": 700, "log10_per_second": {"r²SCAN+rVV10": 3.4, "HSE06-D3(BJ)": 3.1, "rev-vdW-DF2": 4.7, "RPBE": null}, "spread_in_decades": 1.6}]}, {"of": "Backwards from the path's end over the saddle. The molecule can desorb instead, so this doesn't rank gases by how readily they react.", "rates": [{"celsius": 400, "log10_per_second": {"r²SCAN+rVV10": null, "HSE06-D3(BJ)": 10.3, "rev-vdW-DF2": null, "RPBE": null}}]}]}, "notes": ["HSE06-D3(BJ)'s exact exchange is on VASP's coarser grid (PRECFOCK = Fast). "], "states": {"about": "All of these are r²SCAN+rVV10's, unless a key names another method. An atom's number is its place in the cell, and a bonded neighbour is any atom within about 1.3 times the sum of the covalent radii, which at a saddle can be a mere contact. Energies count from the surface before the step, with any arriving gas far away. An imaginary wavenumber is from DFT's curvature along a direction that the optimiser's model gave, so its size is roughly a lower limit. Stiff vibrations are the harmonic ones above 1300 cm⁻¹, of the atoms around the reacting bonds alone. A slab's gap and edges are those of the whole thin slab at its k-points, surface states and underside included, so they aren't the material's own. Those points omit Γ, so they can overstate even the slab's gap, and serve only to compare states. Where a molecule has no bound empty level, its LUMO is a state of its box. The dipole is the whole cell's, and is positive where its positive end is on top. Bader's charges are from VASP's smooth valence density, in basins that critic2 found, and in tests lay up to 0.23 e from those of our DFT code (about 6% of Si's, and 10% of H's). ", "in_order": [{"state": "the surface before the step", "is": "a minimum", "lengths_Å": {"In2–Cl126": 2.38}, "stiff_vibrations_per_cm": [2400], "bonded_neighbours_Å": {"In2": "Cl126 2.38, P3 2.72, In11 2.83, In10 2.83", "Cl126": "In2 2.38"}, "bader_charges_e": {"In2": 0.72, "Cl126": -0.64}, "gap_eV": {"r²SCAN+rVV10": 1.33, "HSE06-D3(BJ)": 1.65}, "band_edges_from_the_vacuum_eV": {"r²SCAN+rVV10": {"highest_filled": -5.05, "lowest_empty": -3.72}, "HSE06-D3(BJ)": {"highest_filled": -5.16, "lowest_empty": -3.51}}, "dipole_e_Å": -0.34}, {"state": "the arriving gas", "is": "a molecule of AsC₄H₁₁", "lengths_Å": {"As127–H141": 1.52}, "stiff_vibrations_per_cm": [2152, 2167], "bonded_neighbours_Å": {"As127": "H141 1.52, H142 1.52, C128 2.01", "H141": "As127 1.52"}, "bader_charges_e": {"As127": 0.71, "H141": -0.26}, "homo_lumo_gap_eV": {"r²SCAN+rVV10": 5.73, "HSE06-D3(BJ)": 5.98}}, {"state": "the adsorbed complex", "is": "a minimum off the path, the lowest that was found with the gas whole, which may lie at another site", "energy_eV": -0.94, "lengths_Å": {"As127–H141": 1.51, "As127–In16": 2.84, "H135–In13": 3.08}, "stiff_vibrations_per_cm": [2168, 2194, 2398], "bonded_neighbours_Å": {"In13": "P29 2.62, P33 2.62, In14 2.96", "In16": "P32 2.62, P36 2.63, As127 2.84, In15 2.93", "As127": "H142 1.51, H141 1.51, C128 2.00, In16 2.84", "H135": "C133 1.10", "H141": "As127 1.51"}, "bader_charges_e": {"In13": 0.51, "In16": 0.56, "As127": 0.68, "H135": -0.07, "H141": -0.23, "sum over the atoms from the gas": 0.11}, "gap_eV": {"r²SCAN+rVV10": 1.34, "HSE06-D3(BJ)": 1.67}, "dipole_e_Å": 0.12, "other_bonds_since_the_reactants": "In16–As127 formed"}, {"state": "the path's start", "is": "a minimum", "energy_eV": 0.38, "lengths_Å": {"H141–Cl126": 2.66, "As127–H141": 1.52, "As127–In2": 3.61, "In2–Cl126": 2.4}, "other_bonds_since_the_reactants": "In10–As127 formed, and In2–In10 parted"}, {"state": "the saddle", "is": "a saddle", "energy_eV": 0.86, "lengths_Å": {"H141–Cl126": 1.5, "As127–H141": 1.92, "As127–In2": 2.93, "In2–Cl126": 2.77}, "angles_deg": {"As127–H141–Cl126": 170, "In2–Cl126–H141": 61}, "imaginary_wavenumber_per_cm": 215, "stiff_vibrations_per_cm": [2172, 2378], "bonded_neighbours_Å": {"In2": "P3 2.54, Cl126 2.77, In11 2.78, As127 2.93", "Cl126": "H141 1.50, In2 2.77", "As127": "H142 1.51, H141 1.92, C128 2.03, In10 2.70, In2 2.93", "H141": "Cl126 1.50, As127 1.92"}, "bader_charges_e": {"In2": 0.67, "Cl126": -0.49, "As127": 0.12, "H141": 0.23}, "gap_eV": {"r²SCAN+rVV10": 1.01, "HSE06-D3(BJ)": 1.27}, "dipole_e_Å": 0.54, "other_bonds_since_the_reactants": "In10–As127 formed, and In2–In10 parted"}, {"state": "the path's end", "is": "a minimum", "energy_eV": 0.78, "lengths_Å": {"H141–Cl126": 1.28, "As127–H141": 3.49, "As127–In2": 2.67, "In2–Cl126": 3.11}, "stiff_vibrations_per_cm": [2168, 2372, 2911], "bonded_neighbours_Å": {"In2": "P3 2.54, As127 2.67, In11 2.77", "Cl126": "H141 1.28", "As127": "H142 1.51, C128 2.01, In10 2.66, In2 2.67", "H141": "Cl126 1.28"}, "bader_charges_e": {"In2": 0.6, "Cl126": -0.29, "As127": 0.09, "H141": 0.31}, "gap_eV": {"r²SCAN+rVV10": 1.01, "HSE06-D3(BJ)": 1.27}, "dipole_e_Å": 1.1, "other_bonds_since_the_reactants": "In10–As127 formed, and In2–In10 parted"}, {"state": "the surface after the step", "is": "a minimum", "lengths_Å": {"As127–In2": 2.65}, "stiff_vibrations_per_cm": [2180, 2371], "bonded_neighbours_Å": {"In2": "P3 2.55, As127 2.65, In11 2.77", "As127": "H142 1.51, C128 2.01, In2 2.65, In10 2.66"}, "bader_charges_e": {"In2": 0.54, "As127": 0.11}, "gap_eV": {"r²SCAN+rVV10": 0.93, "HSE06-D3(BJ)": 1.19}, "band_edges_from_the_vacuum_eV": {"r²SCAN+rVV10": {"highest_filled": -3.91, "lowest_empty": -2.98}, "HSE06-D3(BJ)": {"highest_filled": -3.93, "lowest_empty": -2.75}}, "dipole_e_Å": 0.91, "other_bonds_since_the_reactants": "In10–As127 formed, and In2–In10 parted"}, {"state": "the leaving gas", "is": "a molecule of HCl", "lengths_Å": {"H141–Cl126": 1.28}, "stiff_vibrations_per_cm": [2974], "bonded_neighbours_Å": {"Cl126": "H141 1.28", "H141": "Cl126 1.28"}, "bader_charges_e": {"Cl126": -0.29, "H141": 0.29}, "homo_lumo_gap_eV": {"r²SCAN+rVV10": 7.79, "HSE06-D3(BJ)": 8.3}}]}, "structures": {"about": "Positions in Å of the reacting groups and the atoms that hold them, with the vacuum along +z. The slab is periodic in its plane, so two bonded atoms may be printed a cell apart. The minima and saddles are r²SCAN+rVV10's.", "the path's start": "In2 9.54 7.77 16.28; P3 8.53 10.01 15.60; In10 5.73 6.24 13.98; In11 10.84 6.34 14.27; Cl126 9.57 7.65 18.68; As127 6.64 5.63 16.51; C128 5.21 5.49 17.89; C129 4.23 4.41 17.43; H130 3.41 4.34 18.16; H131 3.79 4.65 16.46; H132 4.71 3.43 17.36; C133 5.86 5.11 19.22; H134 5.08 5.03 19.99; H135 6.37 4.15 19.16; H136 6.58 5.86 19.55; C137 4.55 6.86 17.96; H138 3.73 6.82 18.70; H139 5.25 7.63 18.28; H140 4.11 7.15 17.00; H141 7.64 6.43 17.33; H142 7.33 4.28 16.61", "the saddle": "In2 9.12 7.62 15.88; P3 8.44 10.04 15.55; In10 5.76 6.24 14.10; In11 10.90 6.29 14.20; Cl126 9.11 7.40 18.64; As127 6.77 6.01 16.60; C128 5.19 5.94 17.86; C129 4.29 4.79 17.44; H130 3.42 4.75 18.10; H131 3.93 4.90 16.41; H132 4.81 3.82 17.51; C133 5.72 5.72 19.27; H134 4.87 5.63 19.96; H135 6.30 4.79 19.34; H136 6.34 6.55 19.61; C137 4.47 7.28 17.74; H138 3.62 7.30 18.42; H139 5.13 8.11 18.00; H140 4.10 7.45 16.73; H141 8.01 6.74 17.87; H142 7.24 4.57 16.64", "the path's end": "In2 9.06 7.55 15.93; P3 8.49 10.00 15.57; In10 5.72 6.20 14.09; In11 10.90 6.33 14.25; Cl126 10.00 7.55 18.90; As127 6.89 6.11 16.48; C128 5.55 6.29 17.97; C129 4.57 5.13 17.84; H130 3.81 5.21 18.63; H131 4.06 5.13 16.87; H132 5.07 4.16 17.96; C133 6.28 6.24 19.30; H134 5.56 6.28 20.12; H135 6.86 5.31 19.41; H136 6.96 7.09 19.41; C137 4.84 7.62 17.78; H138 4.10 7.76 18.58; H139 5.54 8.47 17.82; H140 4.31 7.68 16.83; H141 9.28 6.49 19.00; H142 7.35 4.68 16.68"}, "notes_on_the_results": {"doubts": ["The path's start lies 1.32 eV above the adsorbed complex. No path up to it was converged, so a higher saddle may lie there. Or a much easier way may start from that complex.", "In the adsorbed complex, from which the barrier counts, the gas is bonded to In16 and not to the reacting site. By the saddle that hold has given way to In10–As127, and the value includes that change.", "This path's product lies 0.6 eV above the lowest that was found in r²SCAN+rVV10, so the rise to it is this path's alone, and the step's may be far lower."]}, "run_times": ["relaxations with the learned potential PET-MAD and D3(BJ) (126 atoms): 47 s on 8 vCPUs (AMD EPYC).", "search for the step's paths with the learned potential PET-MAD and D3(BJ) (142 atoms): 2,763 s on 16 vCPUs (Intel Xeon).", "r²SCAN+rVV10 relaxation in VASP, with the learned potential PET-MAD choosing the steps, 8 runs (126 to 142 atoms): 1,521 to 4,566 s each on 32 vCPUs (AMD EPYC).", "r²SCAN+rVV10 single point in VASP, after a rough start in RPBE, 11 runs (126 to 142 atoms): 950 to 2,682 s each on 32 vCPUs (AMD EPYC, Intel Xeon).", "r²SCAN+rVV10 relaxation of a molecule in VASP, with the learned potential PET-MAD choosing the steps, 2 runs (2 to 16 atoms): 115 to 1,611 s each on 8 vCPUs (AMD EPYC).", "r²SCAN+rVV10 single point of a molecule in VASP, after a rough start in RPBE, 2 runs (2 to 16 atoms): 110 to 206 s each on 8 vCPUs (AMD EPYC).", "r²SCAN+rVV10 search for saddles and their ends in VASP, with the learned potential PET-MAD choosing the steps (142 atoms): 50,777 s on 32 vCPUs (AMD EPYC).", "rev-vdW-DF2 single point of a molecule in VASP, after a rough start in RPBE, 2 runs (2 to 16 atoms): 33 to 117 s each on 8 vCPUs (AMD EPYC, Intel Xeon).", "RPBE single point of a molecule in VASP, after a rough start in RPBE, 2 runs (2 to 16 atoms): 16 to 42 s each on 8 vCPUs (Intel Xeon).", "HSE06-D3(BJ) single point of a molecule in VASP, after a rough start in RPBE, 2 runs (2 to 16 atoms): 22 to 48 s each on 8 vCPUs (AMD EPYC, Intel Xeon).", "rev-vdW-DF2 single point in VASP, after a rough start in RPBE, 6 runs (126 to 142 atoms): 746 to 1,497 s each on 32 vCPUs (AMD EPYC, Intel Xeon).", "RPBE single point in VASP, after a rough start in RPBE, 6 runs (126 to 142 atoms): 437 to 1,495 s each on 32 vCPUs (AMD EPYC, Intel Xeon).", "HSE06-D3(BJ) single point in VASP, after a rough start in RPBE, 6 runs (126 to 142 atoms): 6,968 to 12,179 s each on 32 vCPUs (AMD EPYC, Intel Xeon).", "r²SCAN+rVV10 force constants by finite differences in VASP, 5 runs (126 to 142 atoms): 7,930 to 23,510 s each on 32 vCPUs (AMD EPYC, Intel Xeon).", "r²SCAN+rVV10 force constants by finite differences in VASP, 2 runs (2 to 16 atoms): 264 to 2,206 s each on 8 vCPUs (AMD EPYC, Intel Xeon).", "search for the lowest product with the learned potential PET-MAD and D3(BJ) (142 atoms): 655 s on 16 vCPUs (Intel Xeon)."]}